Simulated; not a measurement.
{"formula": "BaMnSe3", "space_group": "C2/c", "property": "dielectric response", "method": {"name": "PBEsol+U (U = 3.9 eV on Mn) perturbation theory, at 0 K", "program": "dft", "known_error": "In our tests of PBEsol on magnetic insulators, nearly all with a U, the electronic permittivity was typically 17% above the measured one (17 crystals, whose mean errors ran from 5 to 40%), and the static one typically 15% off, mostly too high, and at worst by about 43% (19, many measured at room temperature)."}, "notes": ["The remaining notes are on the crystal's structure and ground state.", "r²SCAN+rVV10 can choose the wrong magnetic order, or give one to a crystal that really has none."], "caution": "The crystal's structure or ground state is in some doubt; see the notes after the results.", "structure": {"cell": {"a": 6.941, "b": 11.936, "c": 6.115, "beta": 97.02}, "sites": [["Ba", "4e", 0, 0.3297, 0.25], ["Mn", "4a", 0, 0, 0], ["Se", "4e", 0, 0.8345, 0.25], ["Se", "8f", 0.2476, 0.0797, 0.2839]], "relaxed_in": "r²SCAN+rVV10", "starting_structure": "a calculated one from the Alexandria database"}, "values": {"static_permittivity": null, "electronic_permittivity": null, "ionic_permittivity": null, "refractive_index": null, "principal_refractive_indices": null, "birefringence": null, "reflectance_below_the_gap": null, "electronic_polarisability_Å3_per_formula_unit": null, "static_permittivity_tensor": null, "electronic_permittivity_tensor": null, "born_charges_e": null, "infrared_active_frequencies_cm-1": null, "permittivity_that_each_adds": null, "other_optical_frequencies_cm-1": null, "highest_polar_longitudinal_frequency_cm-1": null}, "ground_state": {"method": "r²SCAN+rVV10", "program": "dft", "energy_above_hull_meV_per_atom": 26, "magnetic_order": "antiferromagnetic"}, "notes_on_the_results": {"notes": ["No permittivity is given. In r²SCAN+rVV10 the gap is under 0.3 eV, so the crystal was relaxed again in PBEsol+U, with a U of 3.9 eV on Mn. These results are for that crystal, and the structure that is given is the one from which it began. The new cell is 0.5% larger. Its largest moment is 4.2 μB, against the ground state's 3.2. In PBEsol+U the crystal has no gap, so it screens a steady field completely.", "The remaining notes are on the crystal's structure and ground state.", "The crystal's relaxation began in space group C2/m with 10 atoms in the primitive cell, and didn't keep that symmetry.", "Calculated moments can open a gap as narrow as this crystal's in one that is really a metal, as r²SCAN's do in TaSe₂, though a real gap may also be wider."]}, "run_times": {"this_property": ["r²SCAN+U+rVV10 single point, 8 runs (20 atoms, spin-polarised): from 8 s (12 k-points, light settings) to 22 s (24 k-points) on 16 vCPUs (AMD EPYC), summing to 1.8 min.", "r²SCAN+U+rVV10 search for the lowest filling of the orbitals, 2 runs (20 atoms, 6 k-points, spin-polarised, light settings): 39 to 41 s each on 4 vCPUs (Intel Xeon).", "r²SCAN+U+rVV10 relaxation, 3 runs (20 atoms, spin-polarised): from 69 s (180 k-points, 2 steps) to 1.9 min (90 k-points, 9 steps) on 16 vCPUs, summing to 4.2 min.", "PBEsol+U single point, 8 runs (20 atoms, spin-polarised): from 13 s (12 k-points, light settings) to 42 s (24 k-points) on 4 vCPUs (Intel Xeon), summing to 4.1 min.", "PBEsol+U search for the lowest filling of the orbitals, 2 runs (20 atoms, spin-polarised, light settings): 20 s (8 k-points) and 49 s (6 k-points) on 4 vCPUs (Intel Xeon).", "PBEsol+U relaxation, 3 runs (20 atoms, spin-polarised): from 50 s (90 k-points, 5 steps) to 93 s (80 k-points, 12 steps) on 16 vCPUs, summing to 3.9 min.", "PBEsol+U single point with band energies, 3 runs (20 atoms, 210 k-points, spin-polarised): from 78 s (bands at 60 k-points) to 1.7 min (bands at 274 k-points) on 16 vCPUs (AMD EPYC), summing to 4.4 min.", "Together these used 4.2 vCPU-hours."]}}